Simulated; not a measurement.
{"formula": "HgZnS2", "space_group": "I-42d", "property": "effective masses", "method": {"name": "r²SCAN without spin–orbit coupling or phonons, as the bare bands' conductivity masses, averaged over each edge's carriers at 300 K", "program": "The DFT code and BoltzTraP2 26.3.1", "known_error": "In our tests against HSE06 with spin–orbit coupling, r²SCAN's mean masses were 8% off for the electrons of 12 semiconductors and 13% off for the holes of nine, which were mostly too light."}, "notes": ["A carrier's mass is the harmonic mean over directions.", "The distance to the next band is the least at one k-point, among the states within 0.1 eV of the edge."], "caution": "The crystal's structure or ground state is in some doubt; see the notes after the results.", "values": {"electron_mass_mₑ": 0.13, "electron_density_of_states_mass_mₑ": 0.12, "effective_density_of_conduction_states_at_300_K_per_cm3": 1e+18, "conduction_bottom_at": "Γ", "distance_to_the_next_conduction_band_eV": 2.1, "hole_mass_mₑ": 0.76, "hole_masses_by_direction_mₑ": {"in the ab plane": 0.78, "along c": 0.72}, "hole_density_of_states_mass_mₑ": 1.0, "effective_density_of_valence_states_at_300_K_per_cm3": 2.6e+19, "valence_top_at": "Γ", "distance_to_the_next_valence_band_eV": 0.0}, "structure": {"cell": {"a": 5.684, "c": 11.142}, "sites": [["Hg", "4a", 0, 0, 0], ["Zn", "4b", 0, 0, 0.5], ["S", "8d", 0.2844, 0.25, 0.125]], "relaxed_in": "r²SCAN", "starting_structure": "a calculated one from the Alexandria database"}, "ground_state": {"method": "r²SCAN", "program": "dft", "energy_above_hull_meV_per_atom": 22, "magnetic_order": "none"}, "notes_on_the_results": {"notes": ["The remaining notes are on the crystal's structure and ground state.", "Without spin–orbit coupling, a narrow gap in r²SCAN of a compound of Sb, Te, Hg or Tl can be too wide as well as too narrow."]}, "run_times": {"this_property": ["r²SCAN single point with band energies, 2 runs (8 atoms, 147 k-points): 16 s (bands at 38 k-points) and 33 s (bands at 135 k-points) on 4 vCPUs (AMD EPYC).", "r²SCAN single point with band energies, 4 runs (8 atoms, 147 k-points): from 10 s (bands at 197 k-points) to 21 s (bands at 320 k-points) on 16 vCPUs (AMD EPYC), summing to 55 s.", "BoltzTraP2, band interpolation and Boltzmann transport (8 atoms, 4 bands, 570 irreducible k-points): 17 s on 4 vCPUs (AMD EPYC).", "Together these used 19 vCPU-minutes."]}}